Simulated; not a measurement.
{"formula": "AgTaWO6", "space_group": "R3", "property": "band gap", "method": {"name": "HSE06, without phonons or spin–orbit coupling, but for the values that name the coupling", "program": "dft", "known_error": "In our tests on 25 oxides of early transition metals to which it gave 2 to 4 eV, HSE06 missed the measured gap, mostly an edge of absorption, by 0.4 eV on average, and was usually too wide."}, "notes": ["HSE06's band edges were sought on its k-mesh, at points where the ground state's bands lie at or near their edges, and where its own levels pointed to a narrower gap. So a place that symmetry doesn't fix is usually taken from those bands, and is only rough.", "The change that spin–orbit coupling makes to the gap is from HSE06 made self-consistent with it.", "Coordinates of k are in the reciprocal axes of the conventional cell."], "values": {"band_gap_eV": 3.17, "gap_type": "indirect", "valence_top_at": "near k = (0.52, −0.01, 0.13)", "conduction_bottom_at": "Γ", "least_direct_gap_eV": 3.2, "least_direct_gap_at": "zone-boundary point k = (0, 0.5, 1)", "band_gap_with_spin_orbit_eV": 3.0, "least_direct_gap_with_spin_orbit_eV": 3.15}, "structure": {"cell": {"a": 5.444, "c": 13.562}, "sites": [["Ag", "3a", 0, 0, 0], ["Ta", "3a", 0, 0, 0.2574], ["W", "3a", 0, 0, 0.7561], ["O", "9b", 0.0035, 0.462, 0.4923], ["O", "9b", 0.1174, 0.777, 0.329]], "relaxed_in": "r²SCAN", "starting_structure": "a calculated one, made by putting other elements into a structure from the Materials Project or the Crystallography Open Database and relaxing it with the learned potential PET-OMat"}, "ground_state": {"method": "r²SCAN", "program": "dft", "energy_above_hull_meV_per_atom": 26, "band_gap_eV": 2.13, "band_gap_with_spin_orbit_eV": 1.95, "magnetic_order": "none"}, "run_times": {"this_property": ["HSE06 single point with band energies, 2 runs (9 atoms): 14 s (3×3×3 k-mesh, bands at 4 k-points) and 24 s (98 k-points, bands at 3 k-points) on 16 vCPUs (AMD EPYC).", "HSE06+SOC single point with band energies (9 atoms, 3×3×3 k-mesh, bands at 4 k-points): 66 s on 16 vCPUs (AMD EPYC).", "Together these used 28 vCPU-minutes."]}}